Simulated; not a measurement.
{"formula": "Ca3MgSi2O8", "space_group": "P2_1/c", "property": "effective masses", "method": {"name": "r²SCAN without spin–orbit coupling or phonons, as the bare bands' conductivity masses, averaged over each edge's carriers at 300 K", "program": "The DFT code and BoltzTraP2 26.3.1", "known_error": "We have no test on bands as narrow as its holes', whose masses depend strongly on the functional, and whose real carriers often hop as small polarons, while in our tests the electrons' masses of 12 semiconductors were 8% off HSE06's."}, "notes": ["A carrier's mass is the harmonic mean over directions.", "The distance to the next band is the least at one k-point, among the states within 0.1 eV of the edge.", "Coordinates of k are in the reciprocal axes of the conventional cell.", "The remaining notes are on the crystal's structure and ground state.", "The gap in r²SCAN is typically 20 to 30% too narrow, by our tests."], "values": {"electron_mass_mₑ": 0.49, "electron_masses_by_direction_mₑ": {"along a": 0.46, "along b": 0.48, "along c": 0.54}, "electron_density_of_states_mass_mₑ": 0.49, "effective_density_of_conduction_states_at_300_K_per_cm3": 8.5e+18, "conduction_bottom_at": "Γ", "distance_to_the_next_conduction_band_eV": 0.55, "hole_mass_mₑ": 7.8, "hole_masses_by_direction_mₑ": {"along a": 4.0, "along b": 9.0, "normal to the ab plane": 42}, "hole_density_of_states_mass_mₑ": 13, "effective_density_of_valence_states_at_300_K_per_cm3": 1.2e+21, "valence_top_at": "zone-boundary point k = (0.5, 0.5, −0.5)", "distance_to_the_next_valence_band_eV": 0.0}, "structure": {"cell": {"a": 9.345, "b": 5.294, "c": 13.258, "beta": 92.33}, "sites": [["Ca", "4e", 0.0738, 0.2286, 0.4204], ["Ca", "4e", 0.2195, 0.6766, 0.2577], ["Ca", "4e", 0.424, 0.2391, 0.0979], ["Mg", "4e", 0.2539, 0.7416, 0.5048], ["Si", "4e", 0.0938, 0.2263, 0.1418], ["Si", "4e", 0.3973, 0.2281, 0.3679], ["O", "4e", 0.0588, 0.7025, 0.4235], ["O", "4e", 0.067, 0.1902, 0.7559], ["O", "4e", 0.1747, 0.0415, 0.5842], ["O", "4e", 0.1866, 0.5286, 0.6278], ["O", "4e", 0.3022, 0.086, 0.938], ["O", "4e", 0.3232, 0.5519, 0.8747], ["O", "4e", 0.402, 0.1373, 0.7592], ["O", "4e", 0.447, 0.7121, 0.0725]], "relaxed_in": "r²SCAN", "starting_structure": "a measured one from the Crystallography Open Database"}, "ground_state": {"method": "r²SCAN", "program": "dft", "energy_above_hull_meV_per_atom": 17, "magnetic_order": "none"}, "notes_on_the_results": {"notes": ["Two bands meet at the valence top."]}, "run_times": {"this_property": ["r²SCAN single point with band energies, 6 runs (56 atoms, 16 k-points): from 30 s (bands at 21 k-points) to 2.9 min (bands at 320 k-points) on 16 vCPUs (AMD EPYC), summing to 9.6 min.", "BoltzTraP2, band interpolation and Boltzmann transport (56 atoms, 19 bands, 488 irreducible k-points): 20 s on 4 vCPUs (Intel Xeon).", "Together these used 2.6 vCPU-hours."]}}